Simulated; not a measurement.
{"formula": "Ba2CuAu6Ga", "space_group": "R-3m", "property": "relaxed structure and formation energy", "method": {"name": "r²SCAN", "program": "dft", "known_error": "On alloys and other crystals with few anions or none in our tests, it missed measured formation enthalpies by 0.05 eV per atom and volumes by 1.5% on average. Its competing phases and elements may have used any of our builds. Put on one zero, their energies agreed within 0.13 meV per atom in nine of ten, but about one magnetic run in fifty ended in another state."}, "notes": ["A learned potential took the relaxation's first steps, and DFT finished it. No distortion of lower symmetry was looked for, except any that an order of spins or orbitals brings, so the crystal may be unstable against one.", "The values with spin–orbit coupling rest on a further run, with no atom moved. All the others leave it out.", "The hull is built from a list of measured and predicted phases of these elements, in the same method. Most of those were relaxed by a learned potential and then loosely by DFT, which in a few left the potential's cell as it was.", "In our tests the cohesive energies of 22 transition metals missed by 0.4 eV per atom on average, and a compound carries its elements' errors in proportion.", "The states at the Fermi level are averaged over about 0.1 eV.", "The formation energy is relative to bcc Ba, fcc Cu, fcc Au and α-Ga.", "Our list of phases has no other structure of this formula, so none was compared."], "structure": {"cell": {"a": 6.858, "c": 17.715}, "sites": [["Ba", "6c", 0, 0, 0.2812], ["Cu", "3a", 0, 0, 0], ["Au", "18h", 0.1396, 0.8604, 0.1086], ["Ga", "3b", 0, 0, 0.5]], "relaxed_in": "r²SCAN", "before_relaxation": {"source": "a calculated one from the Alexandria database", "space_group": "R-3m", "cell": {"a": 6.927, "c": 18.093}, "sites": [["Ba", "6c", 0, 0, 0.2799], ["Cu", "3a", 0, 0, 0], ["Au", "18h", 0.14, 0.86, 0.108], ["Ga", "3b", 0, 0, 0.5]]}}, "values": {"formation_energy_eV_per_atom": -0.533, "energy_above_hull_meV_per_atom": 47, "cohesive_energy_eV_per_atom": 3.67, "band_gap_eV": 0.0, "states_at_fermi_level_per_eV_per_atom": 0.37, "unenhanced_sommerfeld_coefficient_mJ_per_K2_per_mol_of_atoms": 0.87, "density_g_per_cm3": 10.98, "volume_Å3_per_atom": 24.05, "magnetic_order": "none", "formation_energy_with_spin_orbit_eV_per_atom": -0.527, "band_gap_with_spin_orbit_eV": 0.0, "states_at_fermi_level_with_spin_orbit_per_eV_per_atom": 0.37, "dimensions_of_bonding": 3, "is_polar": false, "nearest_neighbours_Å": {"Au–Ga": 2.52, "Cu–Au": 2.54, "Ba–Au": 3.48}, "neighbours": {"Ba": "12 Au (3 at 3.48, 6 at 3.59 and 3 at 3.66 Å), 1 Ga at 3.88 Å, 3 Cu at 4.07 Å and 3 Ba at 4.37 Å", "Cu": "6 Au at 2.54 Å", "Au": "1 Ga at 2.52 Å, 1 Cu at 2.54 Å (Ga–Au–Cu 155°), 4 Au (2 at 2.87 and 2 at 3.09 Å) and 4 Ba (1 at 3.48, 2 at 3.59 and 1 at 3.66 Å)", "Ga": "6 Au at 2.52 Å and 2 Ba at 3.88 Å"}, "lowest_mixture_of_other_formulas": [{"formula": "BaAu2", "space_group": "P6/mmm", "share_of_atoms": 0.433, "formation_energy_eV_per_atom": -0.816, "structure_is_from": "the Materials Project"}, {"formula": "BaAu5Ga2", "space_group": "Pnma", "share_of_atoms": 0.4, "formation_energy_eV_per_atom": -0.511, "structure_is_by_analogy": true}, {"formula": "Cu3Au", "space_group": "Pm-3m", "share_of_atoms": 0.133, "formation_energy_eV_per_atom": -0.041, "structure_is_from": "the Materials Project"}, {"formula": "BaAu5", "space_group": "P6/mmm", "share_of_atoms": 0.033, "formation_energy_eV_per_atom": -0.486, "structure_is_from": "the Materials Project"}], "energy_above_that_mixture_meV_per_atom": 47}, "notes_on_the_results": {"notes": ["No lower state came from starting with parallel spins."]}, "run_times": {"relaxation_and_ground_state": ["The learned potential PET-MAD, first guess at the structure, which DFT may not use (10 atoms): 12 s on 4 vCPUs (Intel Xeon).", "r²SCAN single point, 5 runs (10 atoms): from 11 s (5×5×5 k-mesh, light settings) to 24 s (7×7×7 k-mesh) on 4 vCPUs (AMD EPYC), summing to 81 s.", "r²SCAN relaxation (10 atoms, 196 k-points, 4 steps): 10 s on 16 vCPUs (AMD EPYC).", "r²SCAN single point with band energies (10 atoms, 6×6×6 k-mesh, bands at 111 k-points): 16 s on 16 vCPUs (AMD EPYC).", "r²SCAN single point with density of states (10 atoms, 108 k-points, 864-point k-mesh for the density of states): 11 s on 16 vCPUs (AMD EPYC).", "r²SCAN+SOC single point with density of states (10 atoms, 108 k-points, 864-point k-mesh for the density of states): 35 s on 16 vCPUs (AMD EPYC).", "Together these used 25 vCPU-minutes."]}}